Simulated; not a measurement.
{"formula": "Hf5ZrC4", "space_group": "C2/m", "property": "orbital make-up of the electronic states", "method": {"name": "r²SCAN, with Löwdin's projections of the states", "program": "our DFT code", "known_error": "In our tests on 61 crystals, our DFT code and VASP agreed within 0.05 eV on a centre and 1 point on a share nine times in ten, but another choice of orbitals often changes a share by 10 to 60% of itself, and typically moves a centre by 0.1 eV, or by 0.3 for an early metal's d and 0.7 for a metal's p."}, "notes": ["Our DFT code projects the states on free atoms' orbitals, made orthogonal by Löwdin's method, and our own script averages over energy, so counts and shares are approximate.", "A shell's centre is the mean energy of the middle 80% of its filled states, over all its element's atoms, and its marks are the means around their 10% and 90% points. Its count includes its share of the bonds, so a formally empty shell has one too.", "Energies are from the Fermi level, and states are counted down to −17 eV. A shell may have gaps between its marks, so its centre is a mean and needn't be a level. Weight in a distant band can pull a mark far out, and the centre too.", "Densities of states are of both spins, and are converged to about 5%, except beside narrow peaks and in dips. Those at the Fermi level are averaged over about 0.1 eV, so beside a steep edge they take in its tail.", "The rest of the states lies in shells that aren't named, such as most elements' outer s, or in no orbital, as between the atoms. Most metals' empty p shells aren't projected on, so their neighbours' counts and shares take in part of that weight.", "These states are calculated without spin–orbit coupling, which would split Hf 5d."], "values": {"filled_shells": {"Hf 5d": {"electrons_per_atom": 2.8, "centre_eV": null, "lower_mark_eV": null, "upper_mark_eV": -0.6}, "Zr 4d": {"electrons_per_atom": 2.8, "centre_eV": null, "lower_mark_eV": null, "upper_mark_eV": -1.0}, "C 2p": {"electrons_per_atom": 3.3, "centre_eV": -3.38, "lower_mark_eV": -5.1, "upper_mark_eV": -1.9}}, "states_at_the_fermi_level_per_eV_per_atom": 0.58, "mean_states_per_eV_per_atom_in_ranges_from_the_fermi_level": {"−1.5 to 0 eV": 0.4, "−0.3 to 0 eV": 0.4, "0 to 0.3 eV": 0.6, "0 to 1.5 eV": 0.4}, "shares_at_the_fermi_level_percent": {"Hf 5d": 77, "C 2p": 11, "Zr 4d": 5, "the rest": 7}, "states_at_the_fermi_level_per_eV_per_atom_of_its_element": {"Hf 5d": 0.89, "Zr 4d": 0.29, "C 2p": 0.16}}, "structure": {"cell": {"a": 14.221, "b": 3.303, "c": 6.604, "beta": 104.31}, "sites": [["Hf", "2a", 0, 0, 0], ["Hf", "4i", 0.3349, 0, 0.1796], ["Hf", "4i", 0.3349, 0, 0.6496], ["Zr", "2c", 0, 0, 0.5], ["C", "4i", 0.1702, 0, 0.591], ["C", "4i", 0.4973, 0, 0.242]], "relaxed_in": "r²SCAN", "starting_structure": "a calculated one from the Alexandria database"}, "ground_state": {"method": "r²SCAN", "program": "our DFT code", "energy_above_hull_meV_per_atom": 76, "magnetic_order": "none"}, "notes_on_the_results": {"notes": ["Part of Hf 5d lies far down, among the s bands, which pull its lower mark down to −8.2 eV, and can pull its centre too, which comes out at −2.83 eV, so neither is given as a value.", "Part of Zr 4d lies far down, among the s bands, which pull its lower mark down to −9.3 eV, and can pull its centre too, which comes out at −3.46 eV, so neither is given as a value.", "Within 1.5 eV of the Fermi level the density of states, per eV and atom and averaged over about 0.1 eV, is highest (0.65) at −1.45 eV. It stays above half of that from −1.88 to −0.63 eV, which reaches beyond those 1.5 eV. Within 1.5 eV of the Fermi level it is lowest (0.25) at −0.45 eV."]}, "run_times": {"this_property": ["Our DFT code, r²SCAN single point with density of states (10 atoms, 726 k-points, 4,400-point k-mesh for the density of states): 84 s on 16 vCPUs (AMD EPYC)."]}}